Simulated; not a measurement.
{"formula": "CaZnAl", "space_group": "Imm2", "property": "electric field gradients and quadrupole couplings", "method": {"name": "r²SCAN", "program": "dft", "known_error": "In our tests on 74 crystals, 83 quadrupole couplings of various elements lay typically 10% from the measured ones, and within 25% four times in five, though small ones can be far off."}, "notes": ["The gradients are for atoms at rest. Vzz is the tensor's principal value of largest size. A coupling is the size of eQVzz/h, for the isotope's tabulated quadrupole moment Q (Stone, IAEA, INDC(NDS)-0833, 2021). A site's number counts its element's sites in the structure's order."], "caution": "Some of these results are doubtful; see the notes after them.", "structure": {"cell": {"a": 4.536, "b": 7.285, "c": 7.837}, "sites": [["Ca", "2a", 0, 0, 0], ["Ca", "2b", 0, 0.5, 0.0792], ["Zn", "4d", 0, 0.2061, 0.3761], ["Al", "4d", 0, 0.3064, 0.7067]], "relaxed_in": "r²SCAN", "starting_structure": "a guess, made by putting other elements into another crystal's structure, and relaxing or resizing it with learned potentials"}, "values": {"sites": {"Ca1": {"Vzz_1e21_V_per_m2": 0.82, "asymmetry": 0.13, "isotope": "43Ca", "quadrupole_coupling_size_MHz": 0.805, "highest_NQR_line_MHz": 0.172}, "Ca2": {"Vzz_1e21_V_per_m2": -0.67, "asymmetry": 0.66, "isotope": "43Ca", "quadrupole_coupling_size_MHz": 0.658, "highest_NQR_line_MHz": 0.134}, "Zn": {"Vzz_1e21_V_per_m2": 6.96, "asymmetry": 0.12, "isotope": "67Zn", "quadrupole_coupling_size_MHz": 20.5, "highest_NQR_line_MHz": 6.14}, "Al": {"Vzz_1e21_V_per_m2": 1.42, "asymmetry": 0.07, "Vzz_axis": "at 86° to its shortest bond (to Zn)", "isotope": "27Al", "quadrupole_coupling_size_MHz": 5.03, "highest_NQR_line_MHz": 1.51}}}, "ground_state": {"method": "r²SCAN", "program": "dft", "energy_above_hull_meV_per_atom": 0, "magnetic_order": "none"}, "notes_on_the_results": {"notes": ["Among the atoms of Al, Vzz lies along 2 different directions.", "By Löwdin's projections, Al's p orbital along the axis of Vzz holds 0.86 electrons, and the two across it 1.05 each on average. These counts move charge from anions to cations, so they compare only between sites with like neighbours, and to about 0.03 electron. In our tests an imbalance of under 0.2 electron followed the gradient poorly.", "At Ca1, Ca2 and Zn, a coarser mesh of k-points may change the gradient by up to a quarter, or by 0.04 × 10²¹ V/m² where it is small."]}, "run_times": {"this_property": ["r²SCAN single point with electric field gradients (6 atoms, 3,456 k-points): 22 s on 16 vCPUs (AMD EPYC).", "r²SCAN single point with electric field gradients (6 atoms, 1,440 k-points): 30 s on 4 vCPUs (AMD EPYC).", "r²SCAN single point (6 atoms, 768 k-points): 29 s on 4 vCPUs (AMD EPYC).", "Together these used 9.8 vCPU-minutes."]}}